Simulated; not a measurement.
{"series": "Ions by the loss of F from SFₙ, in the gas", "what_changes": "the number of F ligands, n", "about": "These values are gathered from the members' own records, and the series may have further members that aren't given here. A pair of members is compared in the methods that have both. The methods disagree on it if two put it in opposite orders, each by more than any stated margin, and it's otherwise too close to tell if one is within that margin. Signs are counted likewise. A percentage is null where the mean size is within the margin. Agreement between methods doesn't show that they're right.", "quantities": [{"quantity": "the threshold at 0 K of dissociative attachment, with the electron on what is lost, in eV", "methods_and_checks": ["A threshold is the least energy that an electron has to bring for the parts at rest, with no barrier or resonance calculated, and a negative one means that the step gives out energy. Single points in PySCF, in a triple-zeta basis with diffuse functions (quadruple zeta for CCSD(T)), on ωB97X-D3(BJ) structures, with a shared spin–orbit shift and, unless the value is vertical, zero-point energy. A member may never have been made. Each ion has the lowest form that any start reached. Other isomers weren't searched for, and may lie lower. Thresholds of attachment aren't checked against measurements."], "members": [{"member": "e⁻ + SF → S + F⁻", "ωB97M-V": 0.41, "PBE0-D3(BJ)": 0.41, "r²SCAN-D4": 0.43, "B2GP-PLYP-D3(BJ)": 0.18, "CCSD(T)": 0.2}, {"member": "e⁻ + SF2 → SF + F⁻", "ωB97M-V": 0.55, "PBE0-D3(BJ)": 0.52, "r²SCAN-D4": 0.52, "B2GP-PLYP-D3(BJ)": 0.35, "CCSD(T)": 0.45}, {"member": "e⁻ + SF3 → SF2 + F⁻", "ωB97M-V": -0.88, "PBE0-D3(BJ)": -0.62, "r²SCAN-D4": -0.41, "B2GP-PLYP-D3(BJ)": -0.93, "CCSD(T)": -1.01}, {"member": "e⁻ + SF4 → SF3 + F⁻", "ωB97M-V": 0.72, "PBE0-D3(BJ)": 0.66, "r²SCAN-D4": 0.67, "B2GP-PLYP-D3(BJ)": 0.55, "CCSD(T)": 0.73}, {"member": "e⁻ + SF5 → SF4 + F⁻", "ωB97M-V": -1.74, "PBE0-D3(BJ)": -1.45, "r²SCAN-D4": -1.28, "B2GP-PLYP-D3(BJ)": -1.74, "CCSD(T)": -1.73}, {"member": "e⁻ + SF6 → SF5 + F⁻", "ωB97M-V": 1.03, "PBE0-D3(BJ)": 0.94, "r²SCAN-D4": 0.88, "B2GP-PLYP-D3(BJ)": 0.89, "CCSD(T)": 1.14}], "agreement": {"margin": 0.05, "all methods": {"on_each_member's_sign": {"agree": 6, "disagree": 0}, "on_each_pair's_order": {"agree": 15, "disagree": 0}}, "PBE0-D3(BJ) against ωB97M-V": {"on_each_member's_sign": {"agree": 6, "disagree": 0}, "on_each_pair's_order": {"agree": 15, "disagree": 0}, "mean_difference": 0.0617, "mean_absolute_difference_as_percent_of_the_mean_size": 13.7, "mean_absolute_difference_in_changes_between_members_as_percent_of_their_mean_size": 15.4}, "r²SCAN-D4 against ωB97M-V": {"on_each_member's_sign": {"agree": 6, "disagree": 0}, "on_each_pair's_order": {"agree": 15, "disagree": 0}, "mean_difference": 0.12, "mean_absolute_difference_as_percent_of_the_mean_size": 22.1, "mean_absolute_difference_in_changes_between_members_as_percent_of_their_mean_size": 24.9}, "B2GP-PLYP-D3(BJ) against ωB97M-V": {"on_each_member's_sign": {"agree": 6, "disagree": 0}, "on_each_pair's_order": {"agree": 15, "disagree": 0}, "mean_difference": -0.132, "mean_absolute_difference_as_percent_of_the_mean_size": 14.8, "mean_absolute_difference_in_changes_between_members_as_percent_of_their_mean_size": 8.7}, "CCSD(T) against ωB97M-V": {"on_each_member's_sign": {"agree": 6, "disagree": 0}, "on_each_pair's_order": {"agree": 15, "disagree": 0}, "mean_difference": -0.0517, "mean_absolute_difference_as_percent_of_the_mean_size": 10.7, "mean_absolute_difference_in_changes_between_members_as_percent_of_their_mean_size": 11.3}}}, {"quantity": "the threshold at 0 K of dissociative ionisation, in eV", "methods_and_checks": ["A threshold is the least energy that an electron has to bring for the parts at rest, with no barrier or resonance calculated, and a negative one means that the step gives out energy. Single points in PySCF, in a triple-zeta basis with diffuse functions (quadruple zeta for CCSD(T)), on ωB97X-D3(BJ) structures, with a shared spin–orbit shift and, unless the value is vertical, zero-point energy. A member may never have been made. Each ion has the lowest form that any start reached. Other isomers weren't searched for, and may lie lower. The check that follows covers only the members that are marked as within it. On 16 measured thresholds of dissociative ionisation (of halomethanes, three hydrides and three carbonyls), ωB97M-V is off by a mean of 0.25 eV (2.1%), which passes the limit of 3% that was set beforehand, as do its trends."], "members": [{"member": "e⁻ + SF → S⁺ + F + 2 e⁻", "ωB97M-V": 14.13, "PBE0-D3(BJ)": 14.03, "r²SCAN-D4": 14.09, "B2GP-PLYP-D3(BJ)": 13.8, "CCSD(T)": 13.79}, {"member": "e⁻ + SF2 → SF⁺ + F + 2 e⁻", "ωB97M-V": 14.03, "PBE0-D3(BJ)": 13.83, "r²SCAN-D4": 13.83, "B2GP-PLYP-D3(BJ)": 13.76, "CCSD(T)": 13.91}, {"member": "e⁻ + SF3 → SF2⁺ + F + 2 e⁻", "ωB97M-V": 12.44, "PBE0-D3(BJ)": 12.48, "r²SCAN-D4": 12.65, "B2GP-PLYP-D3(BJ)": 12.36, "CCSD(T)": 12.37}, {"member": "e⁻ + SF4 → SF3⁺ + F + 2 e⁻", "ωB97M-V": 12.33, "PBE0-D3(BJ)": 12.33, "r²SCAN-D4": 12.47, "B2GP-PLYP-D3(BJ)": 12.26, "CCSD(T)": 12.29}, {"member": "e⁻ + SF5 → SF4⁺ + F + 2 e⁻", "ωB97M-V": 13.33, "PBE0-D3(BJ)": 13.32, "r²SCAN-D4": 13.45, "B2GP-PLYP-D3(BJ)": 13.33, "CCSD(T)": 13.39}, {"member": "e⁻ + SF6 → SF5⁺ + F + 2 e⁻", "ωB97M-V": 13.97, "PBE0-D3(BJ)": 13.9, "r²SCAN-D4": 14.01, "B2GP-PLYP-D3(BJ)": 13.94, "CCSD(T)": 14.03}], "agreement": {"margin": 0.05, "all methods": {"on_each_member's_sign": {"agree": 6, "disagree": 0}, "on_each_pair's_order": {"agree": 12, "disagree": 3}}, "PBE0-D3(BJ) against ωB97M-V": {"on_each_member's_sign": {"agree": 6, "disagree": 0}, "on_each_pair's_order": {"agree": 14, "disagree": 1}, "mean_difference": -0.0567, "mean_absolute_difference_as_percent_of_the_mean_size": 0.5, "mean_absolute_difference_in_changes_between_members_as_percent_of_their_mean_size": 10.8}, "r²SCAN-D4 against ωB97M-V": {"on_each_member's_sign": {"agree": 6, "disagree": 0}, "on_each_pair's_order": {"agree": 14, "disagree": 1}, "mean_difference": 0.045, "mean_absolute_difference_as_percent_of_the_mean_size": 0.9, "mean_absolute_difference_in_changes_between_members_as_percent_of_their_mean_size": 18.5}, "B2GP-PLYP-D3(BJ) against ωB97M-V": {"on_each_member's_sign": {"agree": 6, "disagree": 0}, "on_each_pair's_order": {"agree": 12, "disagree": 2, "too_close_to_tell": 1}, "mean_difference": -0.13, "mean_absolute_difference_as_percent_of_the_mean_size": 1.0, "mean_absolute_difference_in_changes_between_members_as_percent_of_their_mean_size": 16.5}, "CCSD(T) against ωB97M-V": {"on_each_member's_sign": {"agree": 6, "disagree": 0}, "on_each_pair's_order": {"agree": 12, "disagree": 3}, "mean_difference": -0.075, "mean_absolute_difference_as_percent_of_the_mean_size": 0.9, "mean_absolute_difference_in_changes_between_members_as_percent_of_their_mean_size": 17.8}}}, {"quantity": "the threshold at 0 K of dissociative attachment, with the electron on what remains, in eV", "methods_and_checks": ["A threshold is the least energy that an electron has to bring for the parts at rest, with no barrier or resonance calculated, and a negative one means that the step gives out energy. Single points in PySCF, in a triple-zeta basis with diffuse functions (quadruple zeta for CCSD(T)), on ωB97X-D3(BJ) structures, with a shared spin–orbit shift and, unless the value is vertical, zero-point energy. A member may never have been made. Each ion has the lowest form that any start reached. Other isomers weren't searched for, and may lie lower. Thresholds of attachment aren't checked against measurements."], "members": [{"member": "e⁻ + SF → S⁻ + F", "ωB97M-V": 1.62, "PBE0-D3(BJ)": 1.56, "r²SCAN-D4": 1.59, "B2GP-PLYP-D3(BJ)": 1.53, "CCSD(T)": 1.52}, {"member": "e⁻ + SF2 → SF⁻ + F", "ωB97M-V": 1.65, "PBE0-D3(BJ)": 1.61, "r²SCAN-D4": 1.68, "B2GP-PLYP-D3(BJ)": 1.54, "CCSD(T)": 1.56}, {"member": "e⁻ + SF3 → SF2⁻ + F", "ωB97M-V": 1.02, "PBE0-D3(BJ)": 1.02, "r²SCAN-D4": 1.17, "B2GP-PLYP-D3(BJ)": 0.84, "CCSD(T)": 0.87}, {"member": "e⁻ + SF4 → SF3⁻ + F", "ωB97M-V": 1.12, "PBE0-D3(BJ)": 1.11, "r²SCAN-D4": 1.27, "B2GP-PLYP-D3(BJ)": 0.97, "CCSD(T)": 1.07}, {"member": "e⁻ + SF5 → SF4⁻ + F", "ωB97M-V": 0.1, "PBE0-D3(BJ)": 0.11, "r²SCAN-D4": 0.18, "B2GP-PLYP-D3(BJ)": -0.05, "CCSD(T)": 0.14}, {"member": "e⁻ + SF6 → SF5⁻ + F", "ωB97M-V": 0.26, "PBE0-D3(BJ)": 0.29, "r²SCAN-D4": 0.3, "B2GP-PLYP-D3(BJ)": 0.2, "CCSD(T)": 0.47}], "agreement": {"margin": 0.05, "all methods": {"on_each_member's_sign": {"agree": 5, "disagree": 0, "too_close_to_tell": 1}, "on_each_pair's_order": {"agree": 14, "disagree": 0, "too_close_to_tell": 1}}, "PBE0-D3(BJ) against ωB97M-V": {"on_each_member's_sign": {"agree": 6, "disagree": 0}, "on_each_pair's_order": {"agree": 14, "disagree": 0, "too_close_to_tell": 1}, "mean_difference": -0.0117, "mean_absolute_difference_as_percent_of_the_mean_size": 2.6, "mean_absolute_difference_in_changes_between_members_as_percent_of_their_mean_size": 5.1}, "r²SCAN-D4 against ωB97M-V": {"on_each_member's_sign": {"agree": 6, "disagree": 0}, "on_each_pair's_order": {"agree": 14, "disagree": 0, "too_close_to_tell": 1}, "mean_difference": 0.07, "mean_absolute_difference_as_percent_of_the_mean_size": 8.3, "mean_absolute_difference_in_changes_between_members_as_percent_of_their_mean_size": 10.9}, "B2GP-PLYP-D3(BJ) against ωB97M-V": {"on_each_member's_sign": {"agree": 5, "disagree": 0, "too_close_to_tell": 1}, "on_each_pair's_order": {"agree": 14, "disagree": 0, "too_close_to_tell": 1}, "mean_difference": -0.123, "mean_absolute_difference_as_percent_of_the_mean_size": 12.8, "mean_absolute_difference_in_changes_between_members_as_percent_of_their_mean_size": 6.9}, "CCSD(T) against ωB97M-V": {"on_each_member's_sign": {"agree": 6, "disagree": 0}, "on_each_pair's_order": {"agree": 14, "disagree": 0, "too_close_to_tell": 1}, "mean_difference": -0.0233, "mean_absolute_difference_as_percent_of_the_mean_size": 11.1, "mean_absolute_difference_in_changes_between_members_as_percent_of_their_mean_size": 18.9}}}]}